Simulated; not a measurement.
{"formula": "Sr2SnSbP", "space_group": "P2_1/m", "property": "Seebeck coefficient against doping and temperature", "of": {"carriers": "holes"}, "method": {"name": "Boltzmann equation at a constant relaxation time, on HSE06's bands with spin–orbit coupling, as our own script fitted them to its levels and r²SCAN's", "program": "The DFT code and BoltzTraP2 26.3.1", "known_error": "In our tests on 16 doped crystals with gaps under 1 eV in r²SCAN, it missed 66 measured coefficients by 20 μV/K in the median, and nine in ten by under 70. Our checks add no k-points between the lines that a note describes, so a value can occasionally be off by several times what they show, above all where many bands cross near an edge, as in a supercell."}, "notes": ["Each mass is that of one parabolic band with as many holes and the same conductivity or Seebeck coefficient. Those are of the holes alone, and count the undoped crystal's own among them.", "The values without an axis are for grains of all orientations side by side. In so low a symmetry the axes are the conductivity's principal ones, which are found anew at each doping and temperature.", "While one sign of carrier conducts, the coefficient depends on how the relaxation time changes with energy, and not on its length. The second set of values has scattering in proportion to the density of states, which in doped crystals missed measurements by more, nearly always falling short, and sometimes had the wrong sign.", "The highest power factor is sought among the dopings of 10¹⁷ to 10²¹ per cm³ that give the coefficient the carriers' own sign, and leave the Fermi level within 0.5 eV of the gap.", "Doping only moves the Fermi level in the static crystal's bands, which is crude at 10²¹ per cm³. Phonon drag and polarons are left out, and whether the crystal can be so doped or so heated isn't calculated.", "The remaining notes are on the crystal's structure and ground state.", "Without spin–orbit coupling, a narrow gap in r²SCAN+rVV10 of a compound of Sb, Te, Hg or Tl can be too wide as well as too narrow."], "caution": "Some of these results are doubtful; see the notes after them.", "structure": {"cell": {"a": 7.057, "b": 4.437, "c": 11.071, "beta": 107.01}, "sites": [["Sr", "2e", 0.1554, 0.25, 0.3721], ["Sr", "2e", 0.7778, 0.25, 0.0128], ["Sn", "2e", 0.3347, 0.25, 0.7797], ["Sb", "2e", 0.6598, 0.25, 0.3852], ["P", "2e", 0.9901, 0.25, 0.8208]], "relaxed_in": "r²SCAN+rVV10", "starting_structure": "a calculated one from the Alexandria database"}, "values": {"net_doping_per_cm3": [1e+18, 1e+19, 1e+20, 1e+21], "seebeck_coefficient_microvolt_per_K": {"300 K": [605, 407, 211, 36], "600 K": [659, 464, 265, 63], "900 K": [73, 474, 290, 84]}, "seebeck_coefficient_with_scattering_by_density_of_states_microvolt_per_K": {"300 K": [584, 387, 199, 46], "600 K": [611, 464, 268, 71], "900 K": [-460, 338, 294, 86]}, "seebeck_coefficient_by_axis_microvolt_per_K": {"best conducting": {"300 K": [602, 404, 211, 43], "600 K": [665, 471, 273, 73], "900 K": [-29, 478, 300, 95]}, "second": {"300 K": [605, 406, 209, 27], "600 K": [652, 455, 256, 49], "900 K": [276, 470, 277, 66]}, "third": {"300 K": [619, 420, 218, 31], "600 K": [658, 463, 263, 56], "900 K": [71, 468, 287, 85]}}, "conductivity_over_relaxation_time_1e18_per_ohm_m_s": {"300 K": [0.02, 0.2, 2.1, 20], "600 K": [0.021, 0.21, 2.1, 19], "900 K": [0.043, 0.2, 2.0, 18]}, "conductivity_over_relaxation_time_by_axis_1e18_per_ohm_m_s": {"best conducting": {"300 K": [0.029, 0.29, 2.9, 33], "600 K": [0.03, 0.3, 3.0, 32], "900 K": [0.077, 0.31, 3.1, 30]}, "second": {"300 K": [0.026, 0.26, 2.6, 23], "600 K": [0.025, 0.25, 2.5, 21], "900 K": [0.038, 0.23, 2.3, 19]}, "third": {"300 K": [0.0061, 0.062, 0.64, 6.1], "600 K": [0.0065, 0.065, 0.65, 5.7], "900 K": [0.014, 0.064, 0.62, 5.4]}}, "undoped_seebeck_coefficient_microvolt_per_K": {"600 K": -528, "900 K": -362}, "undoped_seebeck_coefficient_with_scattering_by_density_of_states_microvolt_per_K": {"600 K": -702, "900 K": -471}, "undoped_seebeck_coefficient_by_axis_microvolt_per_K": {"best conducting": {"600 K": -594, "900 K": -412}, "second": {"600 K": -423, "900 K": -267}, "third": {"600 K": -329, "900 K": -249}}, "undoped_conductivity_over_relaxation_time_1e18_per_ohm_m_s": {"600 K": 0.0025, "900 K": 0.059}, "undoped_conductivity_over_relaxation_time_by_axis_1e18_per_ohm_m_s": {"best conducting": {"600 K": 0.005, "900 K": 0.12}, "second": {"600 K": 0.0018, "900 K": 0.042}, "third": {"600 K": 0.00073, "900 K": 0.017}}, "undoped_carriers_of_each_sign_per_cm3": {"600 K": 1.7e+16, "900 K": 4.6e+17}, "fermi_level_below_the_valence_band_top_eV": {"300 K": [-0.12, -0.06, 0.01, 0.18], "600 K": [-0.28, -0.16, -0.04, 0.18], "900 K": [-0.45, -0.28, -0.1, 0.18]}, "conductivity_mass_in_electron_masses": {"300 K": [1.4, 1.4, 1.4, 1.4], "600 K": [1.4, 1.4, 1.4, 1.4], "900 K": [1.4, 1.4, 1.4, 1.5]}, "seebeck_mass_in_electron_masses": {"300 K": [2.4, 2.4, 2.3, 1.2], "600 K": [1.8, 1.8, 1.8, 1.1], "900 K": [1.5, 1.5, 1.5, 0.98]}, "highest_power_factor_over_relaxation_time_1e10_W_per_m_K2_s": {"300 K": 9.9, "600 K": 18, "900 K": 22}, "doping_at_that_power_factor_per_cm3": {"300 K": 2e+20, "600 K": 3e+20, "900 K": 3e+20}, "seebeck_coefficient_at_that_power_factor_microvolt_per_K": {"300 K": 160, "600 K": 175, "900 K": 182}, "gap_of_these_bands_eV": 0.83}, "ground_state": {"method": "r²SCAN+rVV10", "program": "dft", "energy_above_hull_meV_per_atom": 66, "magnetic_order": "none"}, "notes_on_the_results": {"notes": ["The bands are r²SCAN's, corrected by a fit to HSE06's own levels at 38 k-points. Near the edges the fit misses a point that is left out of it by about 3 meV, on average.", "The bands have a gap of 0.83 eV, against a gap of 0.64 eV in r²SCAN with spin–orbit coupling. HSE06 was made self-consistent on a thin k-mesh, which can widen a narrow gap by about 0.05 eV.", "Within 0.3 eV of their top, the valence bands have maxima at Γ (one valley).", "The sums count the calculated bands' states within 1.2 eV of the band edges, with BoltzTraP2's limit on the Fermi function's argument (fd._FD_XMAX) set to 60. For the second set, our script finds the mean squared velocity at each energy in bins of 0.005 meV, on up to eight randomly shifted k-meshes.", "BoltzTraP2 interpolated the bands from 1,710 k-points that symmetry leaves distinct, and misses further points near the edges by about 1 meV. The crystal's lattice planes lie up to 10.6 Å apart, so each k-point near a band edge was put on a line of 16 across the zone, at right angles to those planes. As a check, the sums were repeated with lines of half as many, and with a Fourier series that is smoother from one line to the next, each time with other random shifts. That changes the given tables of Seebeck coefficients and conductivities by 2% or less, with a coefficient's size taken as at least 86 μV/K and at most 500.", "The undoped crystal's own electrons and holes change the coefficient by 10 μV/K or more up to 10¹⁹ per cm³ at 900 K, and the second set's often at heavier doping and lower temperature too. Those values hang on the gap, and on giving electrons and holes the same relaxation time.", "The undoped values hang on the gap, and the coefficient above all on the assumption that electrons and holes have the same relaxation time. At 600 K they hold only for a perfect crystal, since a real one's defects can outnumber so few carriers. At 300 K so few carriers cross the gap that they aren't given."]}, "run_times": {"this_property": ["r²SCAN single point, 2 runs (10 atoms): 10 s (36 k-points) and 17 s (120 k-points) on 4 vCPUs (AMD EPYC).", "r²SCAN single point with band energies, 2 runs (10 atoms, 72 k-points): 10 s (bands at 50 k-points) and 14 s (bands at 125 k-points) on 16 vCPUs (AMD EPYC).", "r²SCAN+SOC single point with band energies, 8 runs (10 atoms, 60 k-points): from 7 s (bands at 6 k-points) to 2.4 min (bands at 101 k-points) on 16 vCPUs, summing to 7.0 min.", "Gaussian-process model of a hybrid's correction to the bands, 3 runs: 1 to 2 s each on 4 vCPUs (Intel Xeon), summing to 5 s.", "HSE06+SOC single point with band energies, 2 runs (10 atoms, 12 k-points, light settings): 1.8 min (bands at 14 k-points) and 2.3 min (bands at 18 k-points) on 16 vCPUs (Intel Xeon).", "r²SCAN+SOC single point with band energies, 10 runs (10 atoms, 60 k-points): from 58 s to 3.0 min (both of those: bands at 130 k-points) on 16 vCPUs (Intel Xeon), summing to 20 min.", "BoltzTraP2, band interpolation and Boltzmann transport, 3 runs (10 atoms, 9 bands): from 38 s to 80 s (both of those: 1,710 irreducible k-points) on 4 vCPUs (AMD EPYC), summing to 2.6 min.", "BoltzTraP2, band interpolation and search for valleys (10 atoms, 9 bands, 418 irreducible k-points): 14 s on 4 vCPUs (AMD EPYC).", "Together these used 8.7 vCPU-hours."]}}